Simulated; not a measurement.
{"material": "SnSe₂ on GaTe", "family": "stacked monolayers of unlike semiconductors", "design": {"first": "GaTe", "second": "SnSe2"}, "what": "The band offsets of one monolayer on another. The barrier for an electron is the second sheet's conduction edge less the first's, and for a hole the first's valence edge less the second's. Where a sheet's two faces are of different elements, the one named last faces the other sheet. A polar sheet's free structure may be given either way up. No sheet's stability was tested. Structures are Cartesian, in Å.", "method": "Each free sheet is relaxed in r²SCAN+rVV10 within its structure type, after a rough relaxation in PBEsol. Its band edges against the vacuum are HSE06's, with r²SCAN's shift by spin–orbit coupling. A slightly strained common cell, relaxed in r²SCAN+rVV10, adds the dipole that joining makes. It stands for a twisted or incommensurate stack, on which the spacing and binding depend. The sheets' mixing of states and screening of each other are left out, as are excitons, and an alloy is one ordered cell. All is in VASP, without spin polarisation.", "check_against_measurements": {"summary": "No barrier for electrons was scored against a measurement in this family. Five between dichalcogenides of Mo, W or Pt were missed by 0.07 eV on average (Baranowski 2017, Li 2021, Catanzaro 2023, Zhao 2024, Zhang 2025). The one that was found for another sheet, from MoS₂ into BN, is converted from two measurements for holes that disagree (Xing 2020, Huberich 2026), and the calculation is 1.3 eV under their mean. The barrier for holes failed its check, mostly through doubtful measurements that it missed by up to 2.8 eV, as from WSe₂ into SnS₂ (Zribi 2019). It was 0.4 to 0.5 eV too small into BN from three dichalcogenides (Ulstrup 2019, Sushko 2020, Magorrian 2022), and 0.4 too large from MoSe₂ into PbI₂ (Xiao 2020). From WS₂ into GaS it is 0.97 eV, against 0.58 for stoichiometric GaS and 0.92 for a sulphur-poor film (Lu 2021). The least change below is a guess from those misses. No binding energy was checked.", "properties": {"barrier for electrons": {"bar": "unchecked", "least_change_taken_as_resolved": "0.6 eV"}}, "failed": {"barrier for holes": "an error in a change of 1.12 eV, against a bar of 0.35 and 1.07 for predicting no change, mostly through three doubtful measurements among nine"}}, "first": {"name": "GaTe", "formula": "GaTe", "structure_type": "like GaSe, with pairs of bonded cations", "edges_against_the_facing_vacuum_eV": {"r2SCAN": {"valence": -5.518, "conduction": -3.681}, "HSE06": {"valence": -5.756, "conduction": -3.521}, "HSE06_with_spin_orbit_shift": {"valence": -5.625, "conduction": -3.519}}, "edges_in_this_cell's_zone": ["0.13 Å⁻¹ from Γ", "M"], "gap_eV": 2.105, "least_direct_gap_eV": 2.52, "vacuum_rise_from_far_to_facing_side_eV": -0.0, "before_relaxing": {"symbols": ["Te", "Ga", "Ga", "Te"], "cell": [[4.004, 0.0, 0.0], [-2.002, 3.467566, 0.0], [0.0, 0.0, 18.819911]], "positions": [[0.0, 2.31171, 7.0], [0.0, 0.0, 8.189956], [0.0, 0.0, 10.629956], [0.0, 2.31171, 11.819911]]}, "relaxed": {"symbols": ["Te", "Ga", "Ga", "Te"], "cell": [[4.06497, 0.0, 0.0], [-2.032485, 3.520367, 0.0], [0.0, 0.0, 18.949462]], "positions": [[-0.0, 2.346911, 7.0], [-0.0, 0.0, 8.26209], [-0.0, 0.0, 10.687373], [-0.0, 2.346911, 11.949462]]}}, "second": {"name": "SnSe2", "formula": "SnSe2", "structure_type": "octahedra, like CdI₂", "edges_against_the_facing_vacuum_eV": {"r2SCAN": {"valence": -6.34, "conduction": -5.214}, "HSE06": {"valence": -6.574, "conduction": -5.08}, "HSE06_with_spin_orbit_shift": {"valence": -6.52, "conduction": -5.068}}, "edges_in_this_cell's_zone": ["Γ", "M"], "gap_eV": 1.452, "least_direct_gap_eV": 1.83, "vacuum_rise_from_far_to_facing_side_eV": -0.0, "before_relaxing": {"symbols": ["Se", "Sn", "Se"], "cell": [[3.7037, 0.0, 0.0], [-1.85185, 3.207498, 0.0], [0.0, 0.0, 16.922763]], "positions": [[-0.0, 2.138332, 7.0], [0.0, 0.0, 8.461381], [1.85185, 1.069166, 9.922763]]}, "relaxed": {"symbols": ["Se", "Sn", "Se"], "cell": [[3.819432, 0.0, 0.0], [-1.909716, 3.307725, 0.0], [0.0, 0.0, 17.158352]], "positions": [[-0.0, 2.20515, 7.0], [-0.0, 0.0, 8.579176], [1.909716, 1.102575, 10.158352]]}}, "alignment": "type II, with electrons in SnSe₂ and holes in GaTe, 0.68 eV apart", "barriers_from_first_into_second_eV": {"electron": -1.422, "hole": 0.769}, "stack": {"principal_strains": [[-0.011, -0.011], [0.0113, 0.0113]], "spacing_A": 3.656, "rigid_binding_meV_per_A2": 12.19, "rise_of_second_sheet_by_the_dipole_eV": 0.127, "before_relaxing": {"symbols": ["Te", "Ga", "Ga", "Te", "Te", "Ga", "Ga", "Te", "Te", "Ga", "Ga", "Te", "Te", "Ga", "Ga", "Te", "Te", "Ga", "Ga", "Te", "Te", "Ga", "Ga", "Te", "Te", "Ga", "Ga", "Te", "Te", "Ga", "Ga", "Te", "Te", "Ga", "Ga", "Te", "Te", "Ga", "Ga", "Te", "Te", "Ga", "Ga", "Te", "Te", "Ga", "Ga", "Te", "Se", "Sn", "Se", "Se", "Sn", "Se", "Se", "Sn", "Se", "Se", "Sn", "Se", "Se", "Sn", "Se", "Se", "Sn", "Se", "Se", "Sn", "Se", "Se", "Sn", "Se", "Se", "Sn", "Se", "Se", "Sn", "Se", "Se", "Sn", "Se", "Se", "Sn", "Se", "Se", "Sn", "Se"], "cell": [[13.927177, 0.0, 0.0], [-6.963589, 12.06129, 0.0], [0.0, 0.0, 25.536814]], "positions": [[-1.160599, 10.051075, 7.0], [-3.481794, 10.051075, 8.26209], [-3.481794, 10.051075, 10.687373], [-1.160599, 10.051075, 11.949462], [-1.160599, 6.030645, 7.0], [-3.481794, 6.030645, 8.26209], [-3.481794, 6.030645, 10.687373], [-1.160599, 6.030645, 11.949462], [2.321196, 8.04086, 7.0], [-0.0, 8.04086, 8.26209], [-0.0, 8.04086, 10.687373], [2.321196, 8.04086, 11.949462], [5.80299, 10.051075, 7.0], [3.481794, 10.051075, 8.26209], [3.481794, 10.051075, 10.687373], [5.80299, 10.051075, 11.949462], [2.321196, 4.02043, 7.0], [-0.0, 4.02043, 8.26209], [-0.0, 4.02043, 10.687373], [2.321196, 4.02043, 11.949462], [5.80299, 6.030645, 7.0], [3.481794, 6.030645, 8.26209], [3.481794, 6.030645, 10.687373], [5.80299, 6.030645, 11.949462], [-4.642393, 8.04086, 7.0], [6.963588, 8.04086, 8.26209], [6.963588, 8.04086, 10.687373], [-4.642393, 8.04086, 11.949462], [2.321196, 0.0, 7.0], [0.0, 0.0, 8.26209], [0.0, 0.0, 10.687373], [2.321196, 0.0, 11.949462], [5.80299, 2.010215, 7.0], [3.481794, 2.010215, 8.26209], [3.481794, 2.010215, 10.687373], [5.80299, 2.010215, 11.949462], [9.284784, 4.02043, 7.0], [6.963588, 4.02043, 8.26209], [6.963588, 4.02043, 10.687373], [9.284784, 4.02043, 11.949462], [9.284784, 0.0, 7.0], [6.963589, 0.0, 8.26209], [6.963589, 0.0, 10.687373], [9.284784, 0.0, 11.949462], [-1.160598, 2.010215, 7.0], [10.445383, 2.010215, 8.26209], [10.445383, 2.010215, 10.687373], [-1.160598, 2.010215, 11.949462], [9.951892, 1.407055, 18.536814], [11.558874, 2.953375, 16.957638], [9.416231, 3.571902, 15.378462], [7.273588, 4.19043, 18.536814], [8.88057, 5.736749, 16.957638], [6.737928, 6.355277, 15.378462], [6.202267, 0.479264, 18.536814], [7.809249, 2.025583, 16.957638], [5.666607, 2.644111, 15.378462], [4.595285, 6.973804, 18.536814], [6.202267, 8.520124, 16.957638], [4.059624, 9.138651, 15.378462], [3.523964, 3.262638, 18.536814], [5.130946, 4.808958, 16.957638], [2.988303, 5.427485, 15.378462], [-4.510946, 11.612762, 18.536814], [4.059625, 1.097792, 16.957638], [1.916982, 1.716319, 15.378462], [1.916982, 9.757179, 18.536814], [3.523964, 11.303498, 16.957638], [1.381321, 11.922026, 15.378462], [0.845661, 6.046013, 18.536814], [2.452642, 7.592332, 16.957638], [0.31, 8.21086, 15.378462], [-0.225661, 2.334847, 18.536814], [1.381321, 3.881166, 16.957638], [-0.761321, 4.499694, 15.378462], [5.666606, 10.68497, 18.536814], [0.31, 0.17, 16.957638], [12.094534, 0.788528, 15.378462], [-1.832643, 8.829387, 18.536814], [-0.225661, 10.375707, 16.957638], [-2.368304, 10.994234, 15.378462], [11.023213, 5.118221, 18.536814], [-1.296982, 6.664541, 16.957638], [-3.439625, 7.283068, 15.378462], [8.34491, 7.901596, 18.536814], [-3.975285, 9.447915, 16.957638], [7.809249, 10.066443, 15.378462]]}, "relaxed": {"symbols": ["Te", "Ga", "Ga", "Te", "Te", "Ga", "Ga", "Te", "Te", "Ga", "Ga", "Te", "Te", "Ga", "Ga", "Te", "Te", "Ga", "Ga", "Te", "Te", "Ga", "Ga", "Te", "Te", "Ga", "Ga", "Te", "Te", "Ga", "Ga", "Te", "Te", "Ga", "Ga", "Te", "Te", "Ga", "Ga", "Te", "Te", "Ga", "Ga", "Te", "Te", "Ga", "Ga", "Te", "Se", "Sn", "Se", "Se", "Sn", "Se", "Se", "Sn", "Se", "Se", "Sn", "Se", "Se", "Sn", "Se", "Se", "Sn", "Se", "Se", "Sn", "Se", "Se", "Sn", "Se", "Se", "Sn", "Se", "Se", "Sn", "Se", "Se", "Sn", "Se", "Se", "Sn", "Se", "Se", "Sn", "Se"], "cell": [[13.927177, 0.0, 0.0], [-6.963589, 12.06129, 0.0], [0.0, 0.0, 25.770466]], "positions": [[-1.160727, 10.050745, 7.000612], [-3.481025, 10.050606, 8.280944], [-3.481707, 10.051605, 10.701829], [-1.155517, 10.047146, 11.982895], [-1.160577, 6.030837, 7.000137], [-3.481137, 6.031364, 8.280392], [-3.480528, 6.033941, 10.698458], [-1.161512, 6.036066, 11.98343], [2.321213, 8.040993, 7.0], [0.000492, 8.040554, 8.280918], [0.000799, 8.040824, 10.700239], [2.321041, 8.039349, 11.986272], [5.803077, 10.051462, 7.001526], [3.481342, 10.050293, 8.280766], [3.483272, 10.049125, 10.700414], [5.80185, 10.052675, 11.987117], [2.321192, 4.020077, 7.000571], [9.4e-05, 4.021639, 8.280857], [-0.000158, 4.021407, 10.700433], [2.319238, 4.016823, 11.983196], [5.802459, 6.03084, 7.001037], [3.480573, 6.030659, 8.280694], [3.47933, 6.030452, 10.699466], [5.793429, 6.027262, 11.973186], [9.284204, 8.041195, 7.001345], [6.962845, 8.040509, 8.280715], [6.963073, 8.042236, 10.700863], [9.278847, 8.043008, 11.982083], [2.321153, -0.000383, 7.001772], [-0.000127, 0.000317, 8.281001], [0.000415, -0.000416, 10.702709], [2.322822, -0.003614, 11.986917], [5.802937, 2.009616, 7.001385], [3.481613, 2.010396, 8.280571], [3.479156, 2.009129, 10.700017], [5.805551, 2.001763, 11.965851], [9.284761, 4.020825, 7.00136], [6.963024, 4.020421, 8.279791], [6.96209, 4.020947, 10.696254], [9.282726, 4.027106, 11.962365], [9.285367, 0.000112, 7.00107], [6.964266, -0.001076, 8.280257], [6.964412, -0.002619, 10.697901], [9.293504, 0.001755, 11.972199], [-1.160039, 2.010403, 7.001314], [10.445702, 2.010694, 8.280153], [10.447648, 2.010007, 10.697872], [-1.157006, 2.017353, 11.981548], [9.952797, 1.404701, 18.770254], [11.559803, 2.952409, 17.204984], [9.418686, 3.561771, 15.649795], [7.27436, 4.191454, 18.770466], [8.879353, 5.738629, 17.207821], [6.751764, 6.358745, 15.640792], [6.199688, 0.480707, 18.769257], [7.810913, 2.024766, 17.210031], [5.663609, 2.657103, 15.647069], [4.59766, 6.973953, 18.766426], [6.201613, 8.522166, 17.202973], [4.059909, 9.137247, 15.62931], [3.52053, 3.261265, 18.768044], [5.130506, 4.807728, 17.205951], [2.992159, 5.435232, 15.632083], [-4.513566, 11.613224, 18.767244], [4.058772, 1.095887, 17.20454], [1.913626, 1.721764, 15.6296], [1.918962, 9.756887, 18.765316], [3.527502, 11.304522, 17.203301], [1.368139, 11.919414, 15.641864], [0.844703, 6.044845, 18.763865], [2.453695, 7.592776, 17.198397], [0.307168, 8.210507, 15.628345], [-0.227532, 2.33146, 18.76652], [1.381951, 3.879275, 17.199929], [-0.759637, 4.492374, 15.631778], [5.669176, 10.68371, 18.767367], [0.310903, 0.169672, 17.202647], [12.088436, 0.778013, 15.632912], [-1.833744, 8.832253, 18.765441], [-0.226034, 10.375674, 17.202472], [-2.374489, 11.001595, 15.631949], [-2.90409, 5.118124, 18.767522], [-1.29777, 6.664773, 17.199177], [-3.429774, 7.279133, 15.634199], [8.346598, 7.904824, 18.768675], [-3.977621, 9.449043, 17.202377], [7.812931, 10.066249, 15.627742]]}}, "run_times": ["r²SCAN+rVV10 relaxation of a free sheet in VASP, on 8×8 k-points, 2 runs (3 to 4 atoms): 211 to 214 s each on 16 vCPUs (AMD EPYC).", "r²SCAN and HSE06 bands of a free sheet in VASP, on 12×12 k-points, 2 runs (3 to 4 atoms): 139 to 243 s each on 16 vCPUs (AMD EPYC, Intel Xeon).", "r²SCAN bands of a free sheet with spin–orbit coupling in VASP, on 24×24 k-points, 2 runs (3 to 4 atoms): 206 to 736 s each on 16 vCPUs (AMD EPYC).", "r²SCAN+rVV10 search for the stack's spacing in VASP, on 2×2 k-points (87 atoms): 1,573 s on 60 vCPUs (Intel Xeon).", "r²SCAN+rVV10 relaxation of the stack in VASP, on 2×2 k-points (87 atoms): 1,396 s on 60 vCPUs (Intel Xeon).", "r²SCAN+rVV10 energy and dipole of the stack in VASP, on 2×2 k-points (87 atoms): 828 s on 60 vCPUs (Intel Xeon).", "r²SCAN+rVV10 energy and dipole of the stack's lower sheet in VASP, on 2×2 k-points (48 atoms): 927 s on 60 vCPUs (AMD EPYC).", "r²SCAN+rVV10 energy and dipole of the stack's upper sheet in VASP, on 2×2 k-points (39 atoms): 325 s on 60 vCPUs (Intel Xeon)."]}